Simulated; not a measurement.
{"formula": "Pd2CuAu", "space_group": "R-3m", "property": "electric field gradients and quadrupole couplings", "method": {"name": "r²SCAN", "program": "our DFT code", "known_error": "These runs use's own PAW data, which differ from the ground state's."}, "notes": ["The gradients are for atoms at rest. Vzz is the tensor's principal value of largest size. A coupling is the size of eQVzz/h, for the isotope's tabulated quadrupole moment Q (Stone, IAEA, INDC(NDS)-0833, 2021).", "Spin–orbit coupling is left out, which can move the gradients at and beside Au. In our tests it moved some heavy elements' by next to nothing, and Bi's in Bi₂Se₃ by over half."], "caution": "Some of these results are doubtful; see the notes after them.", "structure": {"cell": {"a": 2.789, "c": 26.429}, "sites": [["Pd", "6c", 0, 0, 0.2563], ["Cu", "3a", 0, 0, 0], ["Au", "3b", 0, 0, 0.5]], "relaxed_in": "r²SCAN", "starting_structure": "a calculated one from the Alexandria database"}, "values": {"sites": {"Pd": {"Vzz_1e21_V_per_m2": -0.81, "asymmetry": 0.0, "isotope": "105Pd", "quadrupole_coupling_size_MHz": 12.9, "highest_NQR_line_MHz": 3.87}, "Cu": {"Vzz_1e21_V_per_m2": -1.69, "asymmetry": 0.0, "isotope": "63Cu", "quadrupole_coupling_size_MHz": 9.0, "highest_NQR_line_MHz": 4.5}, "Au": {"Vzz_1e21_V_per_m2": 2.81, "asymmetry": 0.0, "Vzz_axis": "along c", "isotope": "197Au", "quadrupole_coupling_size_MHz": 37.1, "highest_NQR_line_MHz": 18.6}}}, "ground_state": {"method": "r²SCAN", "program": "our DFT code", "energy_above_hull_meV_per_atom": 45, "magnetic_order": "none"}, "notes_on_the_results": {"notes": ["By Löwdin's projections in our DFT code, Au's d orbitals hold 9.74 electrons, and dxy + dx²−y² − (dxz + dyz)/2 − dz² is −0.01, with z along the axis of Vzz. These counts move charge from anions to cations, so they compare only between sites with like neighbours, and to about 0.03 electron. A positive imbalance makes Vzz more positive, but uneven p orbitals, which aren't counted, often outweigh it.", "The gradient at Pd is what is left of large parts that cancel. In our repeats of gradients over 0.3 × 10²¹ V/m² that passed our other checks, our DFT code's and VASP's sizes differed by over a quarter at 3 of 36 sites of Pd.", "The gradient at Au is less sure than the known error says. Those of linear gold(I) were 11 to 38% too small, and those of square-planar gold(III) up to 1.9 mm/s off, most of all where the measured one is near zero.", "At Pd and Cu, a coarser mesh of k-points may change the gradient by up to a quarter, or by 0.04 × 10²¹ V/m² where it is small.", "The remaining notes are on the crystal's structure and ground state.", "Another structure of this formula, one from Alexandria in space group P4/mmm, lies 33 meV per atom below the crystal."]}, "run_times": {"this_property": ["Our DFT code, r²SCAN single point with electric field gradients (4 atoms, 21,296 k-points): 97 s on 4 vCPUs (Intel Xeon).", "Our DFT code, r²SCAN single point with electric field gradients on a coarser k-mesh as a check (4 atoms, 8,192 k-points): 54 s on 4 vCPUs (Intel Xeon).", "Our DFT code, r²SCAN single point (4 atoms, 3,456 k-points): 39 s on 4 vCPUs (Intel Xeon).", "Together these used 13 vCPU-minutes."]}}